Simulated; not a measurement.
{"formula": "Sc2Ti2Ge2N", "space_group": "I4/mmm", "property": "Bader charges", "method": {"name": "r²SCAN, with Bader's analysis of the density", "program": "our DFT code", "known_error": "In our tests on over 100 crystals, our DFT code's and VASP's mean charges of an element differed by 0.01 e in the median, and by about 0.3 e at most, in perchlorates, where our DFT code's match a calculation with all the electrons."}, "notes": ["A Bader charge is not an oxidation state: in a salt it's usually smaller, and in an alloy it also counts how the atoms share the space.", "Our own script averages the atoms' charges, and gives any maximum of the density on a bond between two like atoms of a non-metal or metalloid to those atoms.", "Electrons between the atoms, as in an electride, count as an atom's unless the density has a maximum there."], "caution": "The crystal's structure or ground state is in some doubt; see the notes after the results.", "values": {"mean_charges_e": {"Sc": 1.55, "Ti": 1.35, "Ge": -1.94, "N": -1.91}, "mean_basin_volumes_Å3": {"Sc": 11.9, "Ti": 10.3, "Ge": 29.6, "N": 11.6}}, "structure": {"cell": {"a": 4.027, "c": 14.195}, "sites": [["Sc", "4e", 0, 0, 0.1632], ["Ti", "4c", 0, 0.5, 0], ["Ge", "4e", 0, 0, 0.3629], ["N", "2a", 0, 0, 0]], "relaxed_in": "r²SCAN", "starting_structure": "a calculated one from the Alexandria database"}, "ground_state": {"method": "r²SCAN", "program": "our DFT code", "energy_above_hull_meV_per_atom": 30, "magnetic_order": "antiferromagnetic"}, "notes_on_the_results": {"notes": ["The remaining notes are on the crystal's structure and ground state.", "Only some starts reach its moments, and DFT often gives such a metal moments that the real one lacks, so this one's may not be real."]}, "run_times": {"this_property": ["Our DFT code, r²SCAN single point with Bader charges (14 atoms, 400 k-points, spin-polarised): 74 s on 16 vCPUs (Intel Xeon)."]}}